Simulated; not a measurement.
{"step": "SiH3CH3* → SiH2CH3* + H*", "covered_by": "N(CH3)2*, 5 in the cell, or 3.7 a nm²", "face": "Mo₃Si(110)", "about": "Part of a network of reactions for the thermal atomic layer deposition of Mo3Si on itself. The slab was cut from the crystal at rev-vdW-DF2's lattice (a = 4.891 Å), and is 6.7 Å thick, with its lowest 44% of atoms held and Si outermost. In rev-vdW-DF2 it had the lowest surface energy of 15 endings of 5 low-index faces that aren't polar, each in its smallest cell, at chemical potentials midway between those of the film's equilibria with its two neighbouring solids. In rev-vdW-DF2's tests of this slab with Cl, CO and an adatom, a finer k-mesh than the energies' moved an energy of adsorption by up to 0.008 eV (0.5%), a wider cell (where the site was the same) by 0.005 eV (0.3%), and more held layers by 0.05 eV (3.1%), where the percentages are of those energies' mean size.", "method": "Plane-wave PAW DFT in our DFT code. rev-vdW-DF2 made the structures and vibrations, from starts that learned potentials proposed, and r²SCAN+rVV10, optB88-vdW and RPBE are single points on those structures. optB88-vdW is close kin to rev-vdW-DF2, so their agreement shows little. RPBE has no dispersion, so it binds large fragments too weakly, to the slab and to each other. A star marks what is adsorbed. Energies are electronic, with no zero-point energy unless they say so. PET-MAD ran with D3 dispersion. The slab is Mo48Si24, with its lowest 32 atoms held, in a cell of 1.35 nm² by 25 Å, with a dipole correction. Its k-mesh is 2×2 shifted for structures and 3×3 shifted for energies, which are extrapolated from a Gaussian smearing of 0.2 eV. Each energy had a search for lower electronic states. rev-vdW-DF2's also tested for a magnet, and the other methods have spin only where it found one. In a bond or a structure the slab's atoms are marked (s) and the layer's (l), and z is from the slab's highest atom under the layer alone. Atoms count as bonded within 1.22 times the sum of their covalent radii plus 0.1 Å, and hollows of different stacking aren't told apart. Wavenumbers are with the slab held still, so by the reduced mass the stretch of a bond to one of its atoms is too low, by up to about half where that atom is much the lighter. The layer is held still too, so the stretch of a heavy atom's bond to one of its light atoms can be several times too low. The layer's copies are spectators, and whatever the equation names is added to them. Every structure has that same count, which stay whole on the slab but are arranged anew, and its energy is taken against the layer alone, as its own search arranged it, which needn't be the lowest way. What is added can squeeze the spectators into the rest of a small cell, which can cost more than on a wide face at this coverage. Only a metal atom that is added, bare or in a complex, may bond to spectators, and not if one of its ligands is their like. Any other bond to one counts as another species, and so as another step. Whether such a layer would form, or last at a process's temperature, isn't tested here. Each reactant and product is at its lowest found, in a cell of its own with the whole layer. But SiH3CH3* was sought by landing the free molecule, so a lower form may lie behind a barrier. A path may pass through such a form, and the values still count from the given one.", "the_layer_alone_in_rev-vdW-DF2": {"copies_by_their_bonds": {"N to 1 Mo and 1 Si": 3, "N to 1 Si": 2}}, "search": "The learned potential PET-MAD began 18 scans and 40 guesses with the bonds half made, tried tops in 80 further arrangements of the spectators, and refined the lowest. DFT tried 3 of its lowest paths, and a lower one may exist. Moves between sites, of the spectators too, are taken to be faster than the step.", "known_errors": ["Against 15 barriers of small molecules on Ru, Rh, Ir and NiAl, derived from measurements (three are those of functionals that match molecular beams, one of them RPBE), the mean absolute error was 0.41 eV (46% of the mean size) in rev-vdW-DF2, 0.50 (55%) in r²SCAN+rVV10, 0.35 (39%) in optB88-vdW and 0.16 (18%) in RPBE. On average rev-vdW-DF2 put the 7 from the gas 0.56 eV (77%) too low, the 5 splittings on the surface 0.29 eV (31%) too low and the 3 recombinations 0.28 eV (22%) too high. In rev-vdW-DF2, 29 differences between them of over 0.2 eV (0.87 on average) were 58% off, and 86% had the right sign. So rev-vdW-DF2 missed our pass mark (0.2 eV and 25%, with differences under 50% off and 85% right in sign). RPBE met it. Trends between faces are barely tested. No measured case had a halogen, a precursor or a large ligand, or was on Mo or a silicide.", "That check is of clean faces. Among spectators only two values were checked, water's binding among O on Ru and CO's barrier to burning among O on Rh (with 0.44 of a layer, against the measured 0.5), and the mean absolute error was 0.18 eV (20% of the mean size) in rev-vdW-DF2, 0.33 (37%) in r²SCAN+rVV10, 0.18 (21%) in optB88-vdW and 0.27 (30%) in RPBE. These are too few for a pass.", "A lower arrangement may exist. A fragment that is no step's reactant has seldom had such a start.", "Of 161 random states and tops on covered faces, a search twice as long from another seed found one lower by over 0.1 eV for 29 (18%), by 1.12 eV at most, and only a higher one for 25. It found one for 1 of the 2 that had none.", "In 14 random cases with no spin in the narrower cells, VASP's r²SCAN+rVV10 gave the saddles' heights over their two ends within 0.008 eV of this program's on average (1.0% of their mean size), and 0.04 eV at worst."], "outcome": "The top is a saddle that was converged on DFT's forces, with a negative curvature along its mode. DFT relaxations from its two sides gave the structures before and after it. Those could stop at 0.05 eV/Å, so either may be a shelf and no true minimum.", "top_above_the_reactants_eV": {"covered": {"rev-vdW-DF2": 0.43, "r²SCAN+rVV10": 0.51, "optB88-vdW": 0.42, "RPBE": 0.3, "range": "0.21 eV, 51% of their mean size (0.09 eV without RPBE)"}, "clean": {"rev-vdW-DF2": 0.31, "r²SCAN+rVV10": 0.26, "optB88-vdW": 0.38, "RPBE": 0.31}}, "top_above_the_free_molecule_eV": {"covered": {"rev-vdW-DF2": -0.61, "r²SCAN+rVV10": -0.74, "optB88-vdW": -0.66, "RPBE": -0.07, "range": "0.67 eV, 129% of their mean size (0.13 eV without RPBE)", "signs": "agree"}, "clean": {"rev-vdW-DF2": -1.12, "r²SCAN+rVV10": -1.28, "optB88-vdW": -0.92, "RPBE": -0.44}}, "top_above_the_products_eV": {"covered": {"rev-vdW-DF2": 0.42, "r²SCAN+rVV10": 0.55, "optB88-vdW": 0.28, "RPBE": 0.28, "range": "0.27 eV, 71% of their mean size (0.27 eV without RPBE)"}, "clean": {"rev-vdW-DF2": 0.29, "r²SCAN+rVV10": 0.31, "optB88-vdW": 0.24, "RPBE": 0.22}}, "reaction_energy_eV": {"covered": {"rev-vdW-DF2": 0.02, "r²SCAN+rVV10": -0.04, "optB88-vdW": 0.14, "RPBE": 0.02, "range": "0.18 eV, of values near zero (0.18 eV without RPBE)", "signs": "differ"}, "clean": {"rev-vdW-DF2": 0.02, "r²SCAN+rVV10": -0.05, "optB88-vdW": 0.14, "RPBE": 0.09}}, "rise_of_the_top_from_the_clean_face_eV": {"rev-vdW-DF2": 0.51, "r²SCAN+rVV10": 0.54, "optB88-vdW": 0.26, "RPBE": 0.37, "range": "0.28 eV, 67% of their mean size (0.28 eV without RPBE)", "signs": "agree"}, "entrance": "PET-MAD pressed the molecule through the layer onto the slab and lifted it off in several ways, and DFT relaxed only the highest point of the lowest one or two, with the height of its centre held and springs that keep its bonds from stretching far, which can raise it. A point whose layer then moved by over 0.8 Å is passed over, so the easiest way in may be lower. It lay 2.5 Å from the slab, and at 0.08 eV against the free molecule in rev-vdW-DF2. So no clear barrier over the gas was seen, but the potential may hide one further in. The layer moved by up to 0.4 Å in that relaxation, so a point further in may lie higher.", "rates": {"about": "By transition-state theory, at kT/h over the highest in free energy of the top and the two sides, with no tunnelling, diffusion or count of equivalent paths. Where two fragments meet, a constant is per site, and is to be multiplied by both coverages. The adsorbate's atoms vibrate harmonically on a rigid slab, with imaginary modes and those under 50 cm⁻¹ raised to that, which understates the entropy of what is loosely bound. They leave out the layer's own vibrations and the entropy of its arrangements.", "°C": [200, 300, 400], "forward": {"rev-vdW-DF2_zero_point_change_to_the_top_eV": -0.08, "rev-vdW-DF2_prefactor_over_the_top_at_300_°C_per_s": "1.3e+13", "log10_rate_constant_per_s": {"rev-vdW-DF2": [9.2, 10.0, 10.5], "r²SCAN+rVV10": [8.4, 9.3, 9.9], "optB88-vdW": [9.4, 10.1, 10.6], "RPBE": [10.6, 11.1, 11.5], "range": [2.2, 1.8, 1.6], "range_without_RPBE": [1.0, 0.8, 0.7]}}, "backward": {"rev-vdW-DF2_zero_point_change_to_the_top_eV": -0.04, "rev-vdW-DF2_prefactor_over_the_top_at_300_°C_per_s": "1.0e+13", "log10_rate_constant_per_s": {"rev-vdW-DF2": [8.9, 9.7, 10.2], "r²SCAN+rVV10": [7.5, 8.5, 9.2], "optB88-vdW": [10.3, 10.9, 11.2], "RPBE": [10.3, 10.8, 11.2], "range": [2.8, 2.4, 2.0], "range_without_RPBE": [2.8, 2.4, 2.0]}}, "from_the_gas": {"about": "Of an ideal gas that is trapped at every collision, and then either leaves or takes this step, on 15 sites a nm². It assumes a free way to where the path begins, which may be a ready hole in the layer, so the real chance may be orders of magnitude lower.", "collisions_per_site_and_s_at_10_Pa": [12000.0, 11000.0, 10000.0], "log10_chance_per_collision_if_the_way_in_is_free": {"rev-vdW-DF2": [0.0, 0.0, -0.1], "r²SCAN+rVV10": [0.0, 0.0, 0.0], "optB88-vdW": [0.0, 0.0, 0.0], "RPBE": [-3.1, -3.2, -3.3], "range": [3.1, 3.2, 3.3], "range_without_RPBE": [0.0, 0.0, 0.1]}}}, "in_rev-vdW-DF2": {"apart": {"SiH3CH3*": "Si to 2 Mo and 2 Si; H to 1 Mo (×2)", "SiH2CH3*": "Si to 2 Mo and 2 Si; H to 1 Mo (×2)", "H*": "H to 3 Mo"}, "along_the_path": {"before": {"eV_against_the_top_on_the_structures_mesh": -0.2, "parting_Si5–H6_Å": 1.71, "bonded": "Si to 2 Mo and 2 Si; H to 1 Mo (×2)"}, "top": {"eV_against_the_top_on_the_structures_mesh": 0.0, "parting_Si5–H6_Å": 2.44, "bonded": "Si to 2 Mo and 2 Si; H to 1 Mo and 1 Si; H to 1 Mo"}, "after": {"eV_against_the_top_on_the_structures_mesh": 0.0, "parting_Si5–H6_Å": 2.55, "bonded": "Si to 2 Mo and 2 Si; H to 1 Mo and 1 Si; H to 1 Mo"}}, "at_the_top": {"bonds_to_the_slab_Å": {"Si5–Mo(s)": [2.54, 2.77], "Si5–Si(s)": [2.73, 2.83], "H6–Mo(s)": [1.81], "H6–Si(s)": [1.9], "H8–Mo(s)": [1.86]}, "own_bonds_Å": {"C1–H2": 1.1, "C1–H3": 1.1, "C1–H4": 1.1, "C1–Si5": 1.9, "Si5–H7": 1.52, "Si5–H8": 1.67}, "bader_charge_e": -0.56, "bader_charges_e": {"C1": -0.68, "H2": 0.01, "H3": 0.01, "H4": 0.01, "Si5": 1.68, "H6": -0.35, "H7": -0.65, "H8": -0.57}, "work_function_eV": {"the_layer_alone": 3.42, "with_it": 3.79}, "wavenumbers_cm-1": "232i 104 120 144 191 219 274 559 602 647 682 706 740 898 1211 1318 1390 1397 1446 1513 1970 2927 2999 3034", "to_the_nearest_spectators_Å": ["H8–H(l) 2.16", "H4–H(l) 2.19", "H8–H(l) 2.30"], "structure_Å": "C1 0.00 0.00 2.93; H2 -0.12 -0.91 3.55; H3 -0.22 0.87 3.57; H4 1.04 0.05 2.59; Si5 -1.27 -0.13 1.52; H6 -0.25 -2.26 0.90; H7 -2.53 -0.36 2.34; H8 -1.71 1.44 1.21; Mo(s) -0.84 -1.44 -0.61; Mo(s) -1.66 1.53 -0.65; Si(s) -3.27 -0.59 -0.26; Si(s) 0.78 0.69 -0.26; Si(s) 0.80 -3.38 -0.21; H(l) -0.50 3.16 1.71; H(l) 2.80 1.32 2.88; H(l) -3.64 2.00 2.33"}}, "run_times": ["a search for a fragment's layers with the learned potential PET-MAD (162 atoms): 3,865 s on 16 vCPUs (AMD EPYC).", "anneals by molecular dynamics, and relaxations with a learned potential, and not DFT (117 atoms): 123 s on one shared H100.", "relaxations with a learned potential, and not DFT (117 atoms): 2 s on one shared H100.", "rev-vdW-DF2 relaxation of a slab in our DFT code, 5 runs (117 atoms): 153 to 322 s each on 16 vCPUs (AMD EPYC, Intel Xeon).", "rev-vdW-DF2 single point on a slab in our DFT code, with a search for lower electronic states, 3 runs (117 to 125 atoms): 30 to 479 s each on 16 vCPUs (AMD EPYC, Intel Xeon).", "a search for a fragment's poses with the learned potential PET-MAD (80 atoms): 609 s on 16 vCPUs (AMD EPYC).", "a search for a step's saddles with the learned potential PET-MAD, 2 runs (80 to 125 atoms): 1,213 to 1,684 s each on 16 vCPUs (AMD EPYC).", "a search for a fragment's poses among spectators with the learned potential PET-MAD (125 atoms): 1,544 s on 16 vCPUs (AMD EPYC).", "rev-vdW-DF2 search for a saddle and its ends in our DFT code, with the learned potential PET-MAD choosing the steps (125 atoms): 714 s on 16 vCPUs (AMD EPYC).", "r²SCAN+rVV10 single point on a slab in our DFT code, with a search for lower electronic states, 2 runs (117 to 125 atoms): 158 to 160 s each on 16 vCPUs (AMD EPYC).", "optB88-vdW single point on a slab in our DFT code, with a search for lower electronic states, 2 runs (117 to 125 atoms): 75 to 103 s each on 16 vCPUs (AMD EPYC, Intel Xeon).", "RPBE single point on a slab in our DFT code, with a search for lower electronic states, 2 runs (117 to 125 atoms): 44 to 63 s each on 16 vCPUs (AMD EPYC).", "rev-vdW-DF2 force constants of an adsorbate by finite differences in our DFT code, 2 runs (125 atoms): 601 to 1,067 s each on 16 vCPUs (Intel Xeon)."]}